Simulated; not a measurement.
{"formula": "W4Mo3Cr", "space_group": "P4/mmm", "property": "optical response and colour of a metal", "method": {"name": "r²SCAN", "program": "dft", "known_error": "In our tests on 21 metals, its reflectance near 633 nm missed the measured one by 4 percentage points in the median, but by 19 to 28 in copper, TiN and AuAl₂, and in an earlier test by 38 in VN."}, "notes": ["The spectrum is that of independent particles, without local fields or spin–orbit coupling. The free electrons' damping isn't calculated, but taken as 0.1 eV. The transitions between bands are smeared by 0.1 eV, and their lifetimes, which would smooth peaks and dips, are left out.", "A reflectance is a flat surface's at normal incidence, and the colour is that of its mirror reflection in daylight. They and ε are means over polarisations. The film is free-standing and has that mean ε, and the sunlight is AM1.5G. The sphere is far smaller than the wavelength, and a value for a range is a mean over photon energy. The dip is the lowest clear local minimum from 390 to 750 nm, and its place is only rough.", "These are the figures of the magnetic order that is given, and can change much with that order. The plasma energy and colour can be far off if the moments are false.", "The lowest plasmon is taken as the first energy at which ε₁ rises through zero with an ε₂ under 2, or under 5 if that zero is sharp. The strongest peak of energy loss can lie far higher. Over 8 eV ε₁ often grazes zero, so the plasmon can be many eV wide, and another zero could have counted. Its energy hasn't been tested against measurement.", "The remaining notes are on the crystal's structure and ground state.", "r²SCAN puts the magnetic metals Cr, Fe and Co too low in energy beside many of their compounds, so one that has been made can seem unstable, most of all where that element is among its competing phases."], "caution": "The crystal's structure or ground state is in some doubt; see the notes after the results.", "values": {"unscreened_plasma_energy_of_free_electrons_eV": 6.08, "least_unscreened_plasma_energy_over_polarisations_eV": 5.66, "polarisation_of_plasmon_and_onset": "none, as they are those of the mean ε", "lowest_plasmon_eV": 15.74, "interband_onset_eV": null, "reflectance_percent": {"450 nm": 58, "550 nm": 55, "633 nm": 54, "650 nm": 55}, "permittivity_at_633_nm": {"ε1": 3.2, "ε2": 23}, "dip_in_reflectance": {"wavelength_nm": 620, "reflectance_percent": 54}, "interband_ε2": {"0.5 eV": 107, "0.75 eV": 80, "1 eV": 44, "1.25 eV": 33, "1.5 eV": 29, "2 eV": 23, "3 eV": 23, "5 eV": 23}, "colour_CIELAB": {"L*": 79, "a*": 0, "b*": -2, "C*": 2}, "sunlight_absorbed_by_an_opaque_piece_percent": 36, "daylight_through_a_10_nm_film_percent": 17, "width_of_hyperbolic_range_eV": 0.0, "absorption_of_a_small_sphere_in_water_um2_per_um3": {"400 to 700 nm": 9.8, "700 to 1350 nm": 4.2}, "mean_interband_ε2_from_800_to_2500_nm": 57}, "structure": {"cell": {"a": 3.127, "c": 12.492}, "sites": [["W", "2g", 0, 0, 0.1274], ["W", "2g", 0, 0, 0.3815], ["Mo", "1c", 0.5, 0.5, 0], ["Mo", "2h", 0.5, 0.5, 0.2546], ["Cr", "1d", 0.5, 0.5, 0.5]], "relaxed_in": "r²SCAN", "starting_structure": "a calculated one from the Alexandria database"}, "ground_state": {"method": "r²SCAN", "program": "dft", "energy_above_hull_meV_per_atom": 62, "magnetic_order": "ferromagnetic", "kind_of_order_is_decided_in_this_method": false}, "notes_on_the_results": {"notes": ["The free electrons' plasma energy is 6.08 eV (6.3 across c and 5.7 along c). The mean ε₁ first rises through zero at 1.85 eV, but with an ε₂ of 23 that is too damped to count as a plasmon. The lowest zero that is sharp, or has little loss, is the plasmon at 15.74 eV.", "Up to 8 eV, the mean ε₂ of the transitions between bands has local peaks of 118 at 0.6 eV, 28 at 2.6 eV and 24 at 4.7 eV. It is already over 1 at 0.3 eV, the lowest energy that is looked at, so no onset is given. A clear window, in which it stays under 1 just above the plasmon, is looked for only where the plasmon lies under 5 eV.", "The absorption of a small sphere of it in water has no strong, clear peak between 0.5 and 5 eV, but rises to 23 μm² per μm³ by 5 eV. The sphere's plasmon needs ε₁ near −3.5 and a small ε₂.", "From 3.15 eV to 3.31 eV, ε₁ is negative for one polarisation and positive for another, and that is the widest of several such stretches. But to count as hyperbolic it has to be larger in size than ε₂ in both, and no such range is 0.05 eV wide. Within that stretch it comes nearest at 3.24 eV, where ε is −0.36 + 22i across c and 0.39 + 23i along c.", "The remaining notes are on the crystal's structure and ground state.", "The magnetic order is undecided, since the lowest states are too close to rank with confidence. DFT often gives a metal weak moments that the real one lacks, so this one's may not be real."]}, "run_times": {"this_property": ["r²SCAN single point with independent-particle optics (8 atoms, 726 k-points, 363-point k-mesh for the optics, 136 bands, k·p interpolation between the k-points, spin-polarised): 2.7 min on 4 vCPUs (AMD EPYC)."]}}